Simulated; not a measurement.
{"formula": "Mg2Pd4Pt3", "space_group": "C2/m", "property": "electric field gradients and quadrupole couplings", "method": {"name": "r²SCAN", "program": "our DFT code", "known_error": "These runs use's own PAW data, which differ from the ground state's."}, "notes": ["The gradients are for atoms at rest. Vzz is the tensor's principal value of largest size. A coupling is the size of eQVzz/h, for the isotope's tabulated quadrupole moment Q (Stone, IAEA, INDC(NDS)-0833, 2021). A site's number counts its element's sites in the structure's order.", "Spin–orbit coupling is left out, which can move the gradients at and beside Pt. In our tests it moved some heavy elements' by next to nothing, and Bi's in Bi₂Se₃ by over half."], "caution": "Some of these results are doubtful; see the notes after them.", "structure": {"cell": {"a": 8.658, "b": 3.984, "c": 8.306, "beta": 106.79}, "sites": [["Mg", "4i", 0.3344, 0, 0.7798], ["Pd", "4i", 0.0034, 0, 0.667], ["Pd", "4i", 0.3332, 0, 0.1095], ["Pt", "2a", 0, 0, 0], ["Pt", "4i", 0.3335, 0, 0.4494]], "relaxed_in": "r²SCAN", "starting_structure": "a calculated one from the Alexandria database"}, "values": {"sites": {"Mg": {"Vzz_1e21_V_per_m2": -0.38, "asymmetry": 0.35, "isotope": "25Mg", "quadrupole_coupling_size_MHz": 1.81, "highest_NQR_line_MHz": 0.53}, "Pd1": {"Vzz_1e21_V_per_m2": 3.56, "asymmetry": 0.22, "isotope": "105Pd", "quadrupole_coupling_size_MHz": 56.8, "highest_NQR_line_MHz": 16.9}, "Pd2": {"Vzz_1e21_V_per_m2": 2.37, "asymmetry": 0.28, "isotope": "105Pd", "quadrupole_coupling_size_MHz": 37.8, "highest_NQR_line_MHz": 11.2}, "Pt1": {"Vzz_1e21_V_per_m2": -6.69, "asymmetry": 0.29, "Vzz_axis": "at 46° to its shortest bond (to Pd)"}, "Pt2": {"Vzz_1e21_V_per_m2": -3.11, "asymmetry": 0.58, "Vzz_axis": "along c (along its bonds to Mg and Pd)"}}}, "ground_state": {"method": "r²SCAN", "program": "our DFT code", "energy_above_hull_meV_per_atom": 36, "magnetic_order": "none"}, "notes_on_the_results": {"notes": ["By Löwdin's projections in our DFT code, Pt1's d orbitals hold 9.24 electrons, and dxy + dx²−y² − (dxz + dyz)/2 − dz² is +0.07, with z along the axis of Vzz; Pt2's d orbitals hold 9.13 electrons, and dxy + dx²−y² − (dxz + dyz)/2 − dz² is −0.14, with z along the axis of Vzz. These counts move charge from anions to cations, so they compare only between sites with like neighbours, and to about 0.03 electron. A positive imbalance makes Vzz more positive, but uneven p orbitals, which aren't counted, often outweigh it.", "The gradient at Pd1, Pd2, Pt1 and Pt2 is what is left of large parts that cancel. In our repeats of gradients over 0.3 × 10²¹ V/m² that passed our other checks, our DFT code's and VASP's sizes differed by over a quarter at 3 of 36 sites of Pd.", "At Mg, Pd1 and Pd2, a coarser mesh of k-points may change the gradient by up to a quarter, or by 0.04 × 10²¹ V/m² where it is small.", "We haven't compared a gradient at Pt1 and Pt2 with measurement, so the known error doesn't cover it."]}, "run_times": {"this_property": ["Our DFT code, r²SCAN single point with electric field gradients (9 atoms, 3,072 k-points): 1.7 min on 16 vCPUs (Intel Xeon).", "Our DFT code, r²SCAN single point with electric field gradients on a coarser k-mesh as a check (9 atoms, 1,512 k-points): 81 s on 4 vCPUs (Intel Xeon).", "Our DFT code, r²SCAN single point (9 atoms, 675 k-points): 20 s on 16 vCPUs (AMD EPYC).", "Together these used 38 vCPU-minutes."]}}